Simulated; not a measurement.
{"formula": "Ba2ZnTaO6", "space_group": "Fm-3m", "property": "magnetic ground state among collinear orders", "method": {"name": "r²SCAN", "program": "dft", "known_error": "On oxides and halides that come out as metals without a U in our tests, it told rightly whether a magnet has a net moment or is an antiferromagnet in 25 of 44, and gave moments to 32 of 38 that have no magnetic order. Its competing phases and elements may have used any of our builds. Put on one zero, their energies agreed within 0.13 meV per atom in nine of ten, but about one magnetic run in fifty ended in another state."}, "notes": ["The moments are spins alone, and a site's is that within a sphere whose radius is about 0.4 of its atom's shortest bond.", "The values with spin–orbit coupling rest on a further run, with no atom moved and the spins started along c. All the others leave it out.", "r²SCAN can give a metal moments that are too large, or that the real one lacks, and can choose the wrong order."], "caution": "Some of these results are doubtful; see the notes after them.", "values": {"magnetic_order": "ferromagnetic", "kind_of_order_is_decided_in_this_method": true, "net_moment_μB_per_formula_unit": 1.0, "magnetisation_T": 0.086, "site_moments_μB": {"Zn": 0.08, "O": 0.16}, "spin_polarisation_at_fermi_level_percent": -89, "whole_band_gap_of_the_insulating_spin_eV": 4.91, "with_spin_orbit": {"sizes_of_spin_moments_μB": {"O": 0.0}, "net_spin_moment_μB_per_formula_unit": 0.0}, "without_it_on_the_same_k_points": {"sizes_of_spin_moments_μB": {"O": 0.15}, "net_spin_moment_μB_per_formula_unit": 0.97}, "list_of_orders": [{"order": "parallel spins", "energy_meV_per_magnetic_atom": 0}, {"order": "no moments", "energy_meV_per_magnetic_atom": 25}]}, "structure": {"cell": {"a": 8.163}, "sites": [["Ba", "8c", 0.25, 0.25, 0.25], ["Zn", "4a", 0, 0, 0], ["Ta", "4b", 0.5, 0.5, 0.5], ["O", "24e", 0.2567, 0, 0]], "relaxed_in": "r²SCAN", "starting_structure": "a calculated one from the Alexandria database"}, "ground_state": {"method": "r²SCAN", "program": "dft", "energy_above_hull_meV_per_atom": 82}, "notes_on_the_results": {"notes": ["By their coarse meshes of k-points, the list's energies can be several meV off.", "The polarisation is averaged over about 0.1 eV, and is negative since it favours the minority spin.", "This is the lowest state found from seven collinear starts. The list's distances and energies, per Zn, are from rougher runs with fewer k-points, on the structure relaxed from parallel spins. With the full k-points, and relaxed only where that promised a gain, the best other state lies 30 meV per Zn higher.", "It is a half-metal, with its gap in the majority spin. The polarisation's average reaches an edge of that gap, so the polarisation isn't a half-metal's 100% in the other spin, and the crystal may only be near one. The crystal's carriers and moments are those of holes in its anions' p bands. A functional without exact exchange spreads such holes too far, and so can a hybrid on the same symmetric structure. A real crystal would probably trap them, on single anions or in bonds between two, and not be a magnetic metal.", "Its states at the Fermi level have no value with spin–orbit coupling, since the ground state and the further runs with it and without it don't all have the same net moment, which may or may not be the coupling's doing.", "The moments vanish in a run with spin–orbit coupling, so the magnetic order that is given may exist only without it."]}}